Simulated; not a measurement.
{"formula": "Sr3NiRu2O9", "space_group": "P-3m1", "property": "Mössbauer parameters", "of": {"nucleus": "99Ru"}, "method": {"name": "r²SCAN", "program": "dft", "known_error": "In our tests its isomer shifts missed 11 measured ones by 0.06 mm/s on average, of a range of 1.9."}, "notes": ["The parameters are for atoms at rest. Velocities are for the γ ray of 89.4 keV. They are calculated without the U, on the structure and in the magnetic order that r²SCAN+U gave. The coupling is eQVzz, for the excited level's tabulated quadrupole moment Q of +231 mb (Stone, IAEA, INDC(NDS)-0833, 2021).", "The hyperfine field rests on the calculated magnetic order, leaves out its orbital and dipolar parts, which can be as large, and isn't given as a value. In our tests on two oxides, with parallel spins, it was 0.9 and 2.9 times the measured one.", "The isomer shift is against Ru metal, from the density at the nucleus by a straight line that is fitted to the measured shifts of 11 sites. Four of those are complex ions, which we calculated in salts of our own choice. We haven't compared this nucleus's calculated couplings with measured ones.", "The gradients are those of the magnetic state, whose order, uneven filling of the orbitals or slight distortion can give a site a gradient or an asymmetry that the structure's symmetry forbids.", "The gradient at Ru depends on how its open d shell is filled, which spin–orbit coupling, left out here, can change. In our tests on four salts of Fe with nearly degenerate d orbitals, the splittings were mostly 1.6 to 3 times too large.", "The remaining notes are on the crystal's structure and ground state.", "r²SCAN+U can choose the wrong magnetic order, or give one to a crystal that really has none."], "caution": "The crystal's structure or ground state is in some doubt; see the notes after the results.", "values": {"sites": {"Ru": {"isomer_shift_mm_per_s": 0.03, "quadrupole_coupling_mm_per_s": -0.06, "Vzz_1e21_V_per_m2": -0.78, "asymmetry": 0, "Vzz_axis": "along c", "contact_hyperfine_field_T": null}}}, "structure": {"cell": {"a": 5.55, "c": 6.813}, "sites": [["Sr", "1a", 0, 0, 0], ["Sr", "2d", "1/3", "2/3", 0.3403], ["Ni", "1b", 0, 0, 0.5], ["Ru", "2d", "1/3", "2/3", 0.8294], ["O", "3e", 0.5, 0, 0], ["O", "6i", 0.1706, 0.8294, 0.6723]], "relaxed_in": "r²SCAN+U (U = 2.4 eV on Ni)", "starting_structure": "a calculated one from the Alexandria database"}, "ground_state": {"method": "r²SCAN+U", "program": "dft", "energy_above_hull_meV_per_atom": 0, "magnetic_order": "antiferromagnetic"}, "notes_on_the_results": {"notes": ["At Ru the calculation gives a contact hyperfine field of size 37.2 T.", "By Löwdin's projections, Ru's d orbitals hold 6.01 electrons, and dxy + dx²−y² − (dxz + dyz)/2 − dz² is −0.01, with z along the axis of Vzz. These counts move charge from anions to cations, so they compare only between sites with like neighbours, and to about 0.03 electron. A positive imbalance makes Vzz more positive, but uneven p orbitals, which aren't counted, often outweigh it.", "The remaining notes are on the crystal's structure and ground state.", "The crystal has moments on Ru, which has no U, and in our tests on such compounds the gap in r²SCAN+U was typically a third of HSE06's.", "The ground state leaves out spin–orbit coupling, which is strong on Ru, and can change or remove the moments, and with them the order and any gap."]}, "run_times": {"this_property": ["r²SCAN single point (30 atoms, 36 k-points, spin-polarised): 16 s on 4 vCPUs (AMD EPYC).", "r²SCAN single point (30 atoms, 144 k-points, spin-polarised): 14 s on 16 vCPUs (AMD EPYC).", "r²SCAN single point with electric field gradients (30 atoms, 144 k-points, spin-polarised): 21 s on 16 vCPUs (AMD EPYC).", "r²SCAN single point (30 atoms, 144 k-points, spin-polarised): 28 s on 16 vCPUs (AMD EPYC).", "Together these used 18 vCPU-minutes."]}}